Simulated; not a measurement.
{"material": "amorphous Sn₃₉Zn₃₁In₃₀ oxide", "family": "amorphous oxide semiconductors", "design": {"base": "Sn", "second": "Zn", "second_percent": 31, "third": "In", "third_percent": 30, "fourth": null, "fourth_percent": 0}, "nominal_atomic_percent": {"In": 11.81, "O": 60.63, "Sn": 15.35, "Zn": 12.2}, "method": "One cell of this glass, which learned potentials quenched from the melt and DFT then relaxed. One cell's values scatter about the glass's. Springs kept the hot anions from pairing. So fast a quench leaves more disorder than a real glass has, and the composition may really crystallise or unmix. VASP then calculated the cells in r²SCAN+rVV10 at one k-point, without spin. A cell counts as relaxed if no force is over 0.15 eV/Å. A learned potential proposes how the ions follow a strain or a field, and directions in which it slides are pinned. That can leave one cell's modulus a fifth too high. The moduli are Voigt's averages, an upper bound. Neighbours are counted within 1.32 times the cation's usual distance to its three nearest anions, and their means are over the cations. The mean bond length averages each kind of bond's median. The formation energy is from the elements' crystals and molecules, whose runs had their own cutoff and k-meshes, with no correction. The electrons' responses are plain r²SCAN's. The spectrum is of independent electrons on a finer mesh, with the empty bands raised by HSE06's shift. Tauc's line is fitted where α is 30,000 to 200,000 per cm, and no gap is given where it ends well below the cells' lowest transitions. The index is at 633 nm, from ε∞ in a finite field, with that spectrum's dispersion.", "check_against_measurements": {"summary": "Against measurements on dense films and bulk glasses of oxides and oxynitrides, this method's mean error, and its root-mean-square error in a change, were: density 1% low and 5% (45 cases); Young's modulus 18% low and 21% (29 cases); index 1% high and 3% (34 cases); dielectric constant κ 3% low and 37% (76 cases); Tauc gap 13% low and 23% (31 cases, and 1 with no value). Over amorphous materials of all sorts, they were 1% high and 2% for 50 bond lengths, and 1% high and 13% for 53 coordination numbers. No formation energy or thermal conductivity was compared.", "properties": {"density": {"bar": "met", "least_change_taken_as_resolved": "12%"}, "Young's modulus": {"bar": "missed, with an error in a change of 21% (23% among films), against a bar of 11% and 64% for predicting no change", "least_change_taken_as_resolved": "26%"}, "refractive index": {"bar": "missed, with an error in a change of 4.1% among films, against a bar of 3.5% and 19% for predicting no change", "least_change_taken_as_resolved": "7%"}, "dielectric constant κ": {"bar": "missed, with an error in a change of 37% (45% among films), against a bar of 15% and 90% for predicting no change", "least_change_taken_as_resolved": "57%"}, "mean bond length": {"bar": "missed, with an error in a change of 2.7% among films, against a bar of 2% and 22% for predicting no change", "least_change_taken_as_resolved": "4%"}, "mean coordination number": {"bar": "missed, with an error in a change of 13% (15% among films), against a bar of 10% and 69% for predicting no change", "least_change_taken_as_resolved": "17%"}}}, "atoms_in_the_cell": {"In": 12, "O": 63, "Sn": 16, "Zn": 13}, "density_g_per_cm3": 6.631, "youngs_modulus_gpa": 139.073, "mean_coordination": 5.415, "mean_bond_length_angstrom": 2.08, "formation_energy_ev_per_atom": -1.729, "bulk_modulus_gpa": 123.505, "shear_modulus_gpa": 52.987, "failures": [], "structure_from_the_learned_potential": {"cubic_cell_side_angstrom": 10.889, "positions_angstrom": {"In": [[0.499, 2.298, 10.489], [9.269, 2.834, 8.121], [7.211, 0.437, 9.415], [1.203, 5.058, 8.836], [5.794, 3.132, 3.38], [5.536, 9.239, 3.359], [4.775, 8.941, 10.67], [1.19, 1.34, 7.231], [6.962, 0.769, 5.671], [3.995, 3.308, 10.596], [8.29, 8.24, 4.705], [4.221, 6.272, 8.165]], "O": [[4.223, 8.692, 8.463], [6.273, 8.131, 5.166], [2.519, 9.321, 10.71], [4.862, 4.947, 4.043], [2.082, 3.352, 9.74], [0.2, 6.19, 7.157], [9.726, 2.078, 4.247], [0.578, 0.391, 0.662], [10.302, 4.867, 4.577], [2.37, 7.002, 9.155], [1.999, 6.355, 2.135], [7.829, 4.836, 0.292], [3.885, 7.118, 0.57], [7.526, 8.649, 2.764], [0.024, 10.593, 6.41], [5.242, 0.051, 10.043], [8.069, 1.199, 7.5], [8.919, 6.616, 9.274], [7.367, 0.725, 0.783], [1.477, 6.492, 4.666], [0.326, 3.322, 6.983], [8.801, 9.833, 9.436], [8.47, 4.244, 6.821], [5.148, 0.248, 6.639], [5.355, 4.622, 6.921], [1.927, 8.604, 6.478], [1.891, 4.031, 4.099], [3.178, 1.539, 1.006], [9.802, 10.626, 2.867], [10.357, 8.309, 4.584], [6.885, 2.781, 5.155], [0.689, 5.842, 10.724], [4.12, 7.155, 6.145], [0.784, 3.327, 1.884], [2.637, 4.899, 7.256], [6.451, 0.285, 3.606], [6.764, 9.674, 7.912], [4.42, 10.034, 1.678], [9.592, 2.299, 0.837], [5.069, 5.03, 9.697], [1.544, 1.002, 3.121], [7.803, 3.643, 2.775], [3.995, 9.654, 4.979], [4.221, 7.571, 3.427], [6.565, 7.927, 10.37], [4.645, 2.561, 8.686], [10.591, 1.29, 8.797], [0.114, 8.386, 0.847], [8.376, 10.175, 5.594], [9.749, 5.842, 1.986], [2.48, 0.118, 8.375], [3.531, 4.172, 1.626], [2.798, 2.004, 6.147], [1.886, 9.151, 2.973], [4.178, 1.906, 3.677], [6.275, 7.026, 7.57], [7.48, 2.651, 9.568], [6.065, 6.072, 1.846], [10.21, 4.066, 9.571], [7.649, 5.786, 4.625], [5.699, 2.795, 1.152], [0.259, 8.899, 8.606], [8.892, 7.819, 6.897]], "Sn": [[9.625, 5.585, 10.835], [10.568, 1.567, 2.437], [0.582, 5.217, 2.933], [2.721, 8.071, 4.643], [1.135, 4.817, 5.845], [2.358, 10.598, 1.57], [7.676, 2.836, 0.735], [5.793, 6.044, 5.519], [10.859, 8.289, 6.584], [4.145, 5.961, 2.304], [5.258, 8.992, 6.721], [2.632, 2.709, 2.731], [1.857, 7.38, 0.373], [2.238, 9.045, 8.531], [8.598, 3.787, 4.787], [7.691, 8.117, 8.713]], "Zn": [[3.782, 0.696, 5.179], [10.836, 8.883, 2.738], [6.231, 6.068, 10.844], [5.291, 0.831, 1.076], [9.155, 5.895, 7.396], [6.214, 3.779, 8.502], [9.398, 10.643, 7.664], [3.851, 3.336, 6.981], [9.907, 0.149, 4.832], [4.299, 0.703, 8.425], [7.889, 10.529, 2.334], [7.779, 5.717, 2.549], [10.492, 9.732, 10.424]]}}, "structure_relaxed_by_dft": {"cubic_cell_side_angstrom": 10.874, "positions_angstrom": {"In": [[0.497, 2.297, 10.479], [9.257, 2.825, 8.114], [7.202, 0.444, 9.402], [1.198, 5.049, 8.828], [5.785, 3.163, 3.365], [5.534, 9.218, 3.347], [4.769, 8.931, 10.65], [1.179, 1.332, 7.224], [6.957, 0.767, 5.655], [3.996, 3.304, 10.584], [8.277, 8.21, 4.713], [4.208, 6.261, 8.161]], "O": [[4.214, 8.677, 8.45], [6.26, 8.13, 5.165], [2.511, 9.315, 10.694], [4.854, 4.963, 4.047], [2.081, 3.349, 9.734], [0.193, 6.173, 7.147], [9.714, 2.075, 4.25], [0.576, 0.389, 0.664], [10.288, 4.854, 4.569], [2.355, 6.994, 9.146], [2.0, 6.355, 2.142], [7.824, 4.836, 0.274], [3.882, 7.112, 0.563], [7.535, 8.603, 2.755], [0.037, 10.572, 6.394], [5.239, 0.051, 10.038], [8.053, 1.198, 7.486], [8.922, 6.622, 9.264], [7.374, 0.725, 0.774], [1.465, 6.488, 4.668], [0.319, 3.312, 6.971], [8.776, 9.822, 9.412], [8.439, 4.226, 6.813], [5.138, 0.264, 6.628], [5.348, 4.595, 6.903], [1.928, 8.589, 6.473], [1.906, 4.037, 4.099], [3.171, 1.539, 1.004], [9.795, 10.609, 2.857], [10.343, 8.295, 4.577], [6.869, 2.773, 5.134], [0.703, 5.816, 10.734], [4.111, 7.15, 6.144], [0.782, 3.333, 1.893], [2.635, 4.89, 7.252], [6.452, 0.26, 3.594], [6.737, 9.657, 7.892], [4.417, 10.021, 1.678], [9.584, 2.312, 0.846], [5.057, 5.021, 9.686], [1.544, 1.003, 3.126], [7.806, 3.653, 2.768], [3.978, 9.652, 4.971], [4.211, 7.569, 3.42], [6.559, 7.917, 10.352], [4.643, 2.557, 8.684], [10.576, 1.28, 8.797], [0.098, 8.363, 0.831], [8.368, 10.152, 5.594], [9.737, 5.851, 1.988], [2.472, 0.117, 8.358], [3.532, 4.171, 1.627], [2.777, 2.004, 6.135], [1.877, 9.135, 2.956], [4.184, 1.916, 3.669], [6.281, 6.98, 7.568], [7.481, 2.655, 9.554], [6.06, 6.043, 1.842], [10.197, 4.069, 9.557], [7.647, 5.791, 4.631], [5.696, 2.79, 1.149], [0.247, 8.876, 8.594], [8.874, 7.797, 6.887]], "Sn": [[9.618, 5.594, 10.822], [10.555, 1.571, 2.442], [0.582, 5.219, 2.935], [2.708, 8.066, 4.631], [1.136, 4.804, 5.839], [2.357, 10.587, 1.567], [7.671, 2.844, 0.736], [5.792, 6.039, 5.534], [10.847, 8.255, 6.578], [4.14, 5.962, 2.297], [5.226, 9.003, 6.698], [2.629, 2.711, 2.733], [1.852, 7.374, 0.374], [2.227, 9.032, 8.522], [8.583, 3.781, 4.777], [7.677, 8.105, 8.689]], "Zn": [[3.781, 0.712, 5.167], [10.805, 8.849, 2.724], [6.23, 6.06, 10.821], [5.3, 0.827, 1.095], [9.128, 5.872, 7.391], [6.219, 3.771, 8.48], [9.374, 10.614, 7.626], [3.843, 3.317, 6.978], [9.902, 0.128, 4.816], [4.292, 0.703, 8.42], [7.892, 10.497, 2.317], [7.782, 5.76, 2.556], [10.465, 9.741, 10.406]]}}, "run_times": ["melt and quench on the learned potential PET-MAD-S 1.6 (with VASP's single points, to correct its pressure), 6 runs (99 to 104 atoms): 2,245 to 9,154 s each on 16 vCPUs (AMD EPYC, Intel Xeon).", "r²SCAN+rVV10 relaxation in VASP, 6 runs (99 to 104 atoms): 1,005 to 5,349 s each on 16 vCPUs (AMD EPYC).", "r²SCAN response to a field in VASP, 4 runs (99 to 104 atoms): 1,639 to 5,174 s each on 16 vCPUs (AMD EPYC, Intel Xeon).", "r²SCAN+rVV10 force constants in VASP, 4 runs (99 to 104 atoms): 1,462 to 2,433 s each on 16 vCPUs (AMD EPYC, Intel Xeon).", "r²SCAN+rVV10 elastic constants in VASP, 6 runs (99 to 104 atoms): 2,262 to 21,533 s each on 16 vCPUs (AMD EPYC, Intel Xeon).", "HSE06 levels in VASP, 4 runs (99 to 104 atoms): 348 to 432 s each on 16 vCPUs (AMD EPYC, Intel Xeon).", "r²SCAN optical spectrum in VASP, 4 runs (99 to 104 atoms): 1,671 to 2,446 s each on 16 vCPUs (AMD EPYC)."]}